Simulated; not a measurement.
{"material": "amorphous Si₅₄Al₃₁P₁₅ oxide", "family": "silicate glasses and oxynitrides", "design": {"base": "Si", "second": "P", "second_percent": 15, "third": "Al", "third_percent": 31, "fourth": null, "fourth_percent": 0, "nitrogen": 0}, "nominal_atomic_percent": {"Al": 10.62, "O": 65.75, "P": 5.14, "Si": 18.49}, "method": "The learned potential PET-MAD-S 1.6 cooled 6 melts of about 102 atoms (starting temperature 3900 to 4400 K) at 86 to 97 K/ps, with its pressure corrected to DFT's, to 45% of their starting temperature, and then to 300 K in a few ps. r²SCAN+rVV10 then relaxed each glass's atoms and volume at 0 K. Springs kept the hot anions from pairing. So fast a quench leaves more disorder than a real glass has, and the composition may really crystallise or unmix. VASP then calculated the cells in r²SCAN+rVV10 at one k-point, without spin. A learned potential proposes how the ions follow a strain or a field, and directions in which it slides are pinned. That can leave one cell's modulus a fifth too high. The moduli are Voigt's averages, an upper bound. Neighbours are counted within 1.32 times the cation's usual distance to its three nearest anions, and their means are over the cations. The mean bond length averages each kind of bond's median. The formation energy is from the elements' crystals and molecules, with no correction. The electrons' responses are plain r²SCAN's. The spectrum is of independent electrons on a finer mesh, with the empty bands raised by HSE06's shift. Tauc's line is fitted where α is 30,000 to 200,000 per cm, and no gap is given where it ends well below the cells' lowest transitions. The index is at 633 nm, from ε∞ in a finite field, with that spectrum's dispersion.", "check_against_measurements": {"summary": "Against measurements on dense films and bulk glasses of oxides and oxynitrides, this method's mean error, and its root-mean-square error in a change, were: density 1% low and 5% (45 cases); Young's modulus 18% low and 21% (29 cases); index 1% high and 3% (34 cases); dielectric constant κ 3% low and 37% (76 cases); Tauc gap 13% low and 23% (31 cases, and 1 with no value). Over amorphous materials of all sorts, they were 1% high and 2% for 50 bond lengths, and 1% high and 13% for 53 coordination numbers. No formation energy or thermal conductivity was compared.", "properties": {"density": {"bar": "met", "least_change_taken_as_resolved": "12%"}, "Young's modulus": {"bar": "missed, with an error in a change of 21% (23% among films), against a bar of 11% and 64% for predicting no change", "least_change_taken_as_resolved": "26%"}, "refractive index": {"bar": "missed, with an error in a change of 4.1% among films, against a bar of 3.5% and 19% for predicting no change", "least_change_taken_as_resolved": "7%"}, "dielectric constant κ": {"bar": "missed, with an error in a change of 37% (45% among films), against a bar of 15% and 90% for predicting no change", "least_change_taken_as_resolved": "57%"}, "Tauc gap": {"bar": "missed, with an error in a change of 23%, against a bar of 9% and 39% for predicting no change", "least_change_taken_as_resolved": "26%"}, "mean bond length": {"bar": "missed, with an error in a change of 2.7% among films, against a bar of 2% and 22% for predicting no change", "least_change_taken_as_resolved": "4%"}, "mean coordination number": {"bar": "missed, with an error in a change of 13% (15% among films), against a bar of 10% and 69% for predicting no change", "least_change_taken_as_resolved": "17%"}}}, "density_g_per_cm3": {"mean": 2.342, "standard_error": 0.039, "cells": 5}, "youngs_modulus_gpa": {"mean": 70.422, "standard_error": 3.498, "cells": 5}, "refractive_index": {"mean": 1.501, "standard_error": 0.006, "cells": 3}, "static_dielectric_constant": {"mean": 4.375, "standard_error": 0.099, "cells": 3}, "tauc_gap_ev": {"mean": 6.988, "standard_error": 0.161, "cells": 3}, "mean_coordination": {"mean": 4.034, "standard_error": 0.014, "cells": 5}, "mean_bond_length_angstrom": {"mean": 1.651, "standard_error": 0.002, "cells": 5}, "formation_energy_ev_per_atom": {"mean": -2.923, "standard_error": 0.006, "cells": 5}, "neighbours": {"Al": {"O": {"number": 4.13, "median_distance_angstrom": 1.763}}, "O": {"Al": {"number": 0.668, "median_distance_angstrom": 1.763}, "P": {"number": 0.311, "median_distance_angstrom": 1.529}, "Si": {"number": 1.123, "median_distance_angstrom": 1.618}}, "P": {"O": {"number": 4.0, "median_distance_angstrom": 1.529}}, "Si": {"O": {"number": 3.989, "median_distance_angstrom": 1.618}}}, "spectrum": {"note": "Near and below the gap it includes the defect states that so fast a quench leaves.", "photon_energy_ev": [6.0, 6.5, 7.0, 7.5, 8.0, 8.5, 9.0, 9.5, 10.0], "epsilon_2": [0.0, 0.004, 0.019, 0.063, 0.148, 0.249, 0.427, 0.637, 0.875]}, "notes_on_the_results": {"remarks": ["Cell 4 gave no relaxation. The relaxation stalled.", "HSE06's highest filled and lowest empty levels at Γ, which may be a defect's, lie 6.17, 5.54, 6.62 eV apart in the cells. It puts the six levels on each side of the gap 1.15 eV further apart, on average, than r²SCAN does.", "Tauc's line is fitted to the cells' mean r²SCAN spectrum of independent electrons, raised by that much, where α is 30,000 to 200,000 cm⁻¹. α first reaches 10,000 cm⁻¹ at 7.35 eV and 100,000 cm⁻¹ at 8.90 eV.", "The cells' own indices are 1.510, 1.503, 1.489, and those cells' mean density is 2.396 g/cm³."]}, "run_times": ["melt and quench on the learned potential PET-MAD-S 1.6, 6 runs (100 to 102 atoms): 3,288 to 3,976 s each on 4 vCPUs (Intel Xeon).", "r²SCAN+rVV10 relaxation in VASP, 6 runs (100 to 102 atoms): 207 to 932 s each on 16 vCPUs (AMD EPYC, Intel Xeon).", "r²SCAN response to a field in VASP, 3 runs (100 to 102 atoms): 709 to 1,600 s each on 16 vCPUs (AMD EPYC, Intel Xeon).", "r²SCAN+rVV10 force constants in VASP, 3 runs (100 to 102 atoms): 444 to 884 s each on 16 vCPUs (AMD EPYC, Intel Xeon).", "r²SCAN+rVV10 elastic constants in VASP, 5 runs (100 to 102 atoms): 574 to 1,058 s each on 16 vCPUs (AMD EPYC, Intel Xeon).", "HSE06 levels in VASP, 3 runs (100 to 102 atoms): 116 to 138 s each on 16 vCPUs (AMD EPYC, Intel Xeon).", "r²SCAN optical spectrum in VASP, 3 runs (100 to 102 atoms): 362 to 630 s each on 16 vCPUs (AMD EPYC, Intel Xeon).", "r²SCAN response to a field in VASP (again, by damped steps, as the Born charges had missed their sum rule) (100 atoms): 1,537 s on 16 vCPUs (AMD EPYC)."]}